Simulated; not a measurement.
{"formula": "Y6AsSe5", "space_group": "C2/m", "property": "Bader charges", "method": {"name": "r²SCAN, with Bader's analysis of the density", "program": "our DFT code", "known_error": "In our tests on over 100 crystals, our DFT code's and VASP's mean charges of an element differed by 0.01 e in the median, and by about 0.3 e at most, in perchlorates, where our DFT code's match a calculation with all the electrons."}, "notes": ["A Bader charge is not an oxidation state: in a salt it's usually smaller, and in an alloy it also counts how the atoms share the space.", "Our own script averages the atoms' charges, and gives any maximum of the density on a bond between two like atoms of a non-metal or metalloid to those atoms.", "Electrons between the atoms, as in an electride, count as an atom's unless the density has a maximum there."], "values": {"mean_charges_e": {"Y": 1.71, "As": -2.15, "Se": -1.62}, "mean_basin_volumes_Å3": {"Y": 16.1, "As": 32.8, "Se": 32.0}}, "structure": {"cell": {"a": 7.066, "b": 12.261, "c": 7.08, "beta": 109.43}, "sites": [["Y", "4i", 0.244, 0, 0.7583], ["Y", "8j", 0.2425, 0.1616, 0.241], ["As", "2a", 0, 0, 0], ["Se", "2d", 0, 0.5, 0.5], ["Se", "4g", 0, 0.3333, 0], ["Se", "4h", 0, 0.1693, 0.5]], "relaxed_in": "r²SCAN", "starting_structure": "a calculated one from the Alexandria database"}, "ground_state": {"method": "r²SCAN", "program": "our DFT code", "energy_above_hull_meV_per_atom": 0, "magnetic_order": "none"}, "run_times": {"this_property": ["Our DFT code, r²SCAN single point with Bader charges (12 atoms, 288 k-points): 17 s on 16 vCPUs (AMD EPYC)."]}}